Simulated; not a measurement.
{"formula": "Nb2MnGa3", "space_group": "R-3m", "property": "relaxed structure and formation energy", "method": {"name": "r²SCAN", "program": "dft", "known_error": "On magnetic metals in our tests, it missed measured formation enthalpies by 0.08 eV per atom and volumes by 2% on average. Its competing phases and elements may have used any of our builds. Put on one zero, their energies agreed within 0.13 meV per atom in nine of ten, but about one magnetic run in fifty ended in another state."}, "notes": ["A learned potential took the relaxation's first steps, and DFT finished it. No distortion of lower symmetry was looked for, except any that an order of spins or orbitals brings, so the crystal may be unstable against one.", "The hull is built from a list of measured and predicted phases of these elements, in the same method. Most of those were relaxed by a learned potential and then loosely by DFT, which in a few left the potential's cell as it was.", "In our tests the cohesive energies of 22 transition metals missed by 0.4 eV per atom on average, and a compound carries its elements' errors in proportion.", "The states at the Fermi level are averaged over about 0.1 eV.", "The formation energy is relative to bcc Nb, antiferromagnetic δ-Mn (lower in r²SCAN than its usual form) and α-Ga.", "Our list of phases has no other structure of this formula, so none was compared.", "r²SCAN can give a metal moments that are too large, or that the real one lacks, and can choose the wrong order."], "structure": {"cell": {"a": 5.094, "c": 12.193}, "sites": [["Nb", "6c", 0, 0, 0.3754], ["Mn", "3a", 0, 0, 0], ["Ga", "9d", 0.5, 0, 0.5]], "relaxed_in": "r²SCAN", "before_relaxation": {"source": "a calculated one from the Alexandria database", "space_group": "R-3m", "cell": {"a": 5.117, "c": 12.145}, "sites": [["Nb", "6c", 0, 0, 0.3758], ["Mn", "3a", 0, 0, 0], ["Ga", "9d", 0.5, 0, 0.5]]}}, "values": {"formation_energy_eV_per_atom": -0.347, "energy_above_hull_meV_per_atom": 13, "cohesive_energy_eV_per_atom": 4.45, "band_gap_eV": 0.0, "states_at_fermi_level_per_eV_per_atom": 0.4, "unenhanced_sommerfeld_coefficient_mJ_per_K2_per_mol_of_atoms": 0.94, "density_g_per_cm3": 8.18, "volume_Å3_per_atom": 15.22, "magnetic_order": "antiferromagnetic", "kind_of_order_is_decided_in_this_method": true, "net_moment_μB_per_formula_unit": 0.0, "dimensions_of_bonding": 3, "is_polar": false, "nearest_neighbours_Å": {"Mn–Ga": 2.51, "Nb–Ga": 2.94}, "neighbours": {"Nb": "9 Ga (3 at 2.94 and 6 at 2.97 Å), 3 Mn at 2.99 Å and 4 Nb (1 at 3.04 and 3 at 3.11 Å)", "Mn": "6 Ga at 2.51 Å and 6 Nb at 2.99 Å [icosahedron]", "Ga": "2 Mn at 2.51 Å, 4 Ga at 2.55 Å and 6 Nb (2 at 2.94 and 4 at 2.97 Å) [icosahedron]"}, "lowest_mixture_of_other_formulas": [{"formula": "Nb3Ga2", "space_group": "P4/mbm", "share_of_atoms": 0.417, "formation_energy_eV_per_atom": -0.449, "structure_is_from": "the Materials Project"}, {"formula": "MnGa", "space_group": "P4/mmm", "share_of_atoms": 0.333, "formation_energy_eV_per_atom": -0.236, "structure_is_from": "the Materials Project"}, {"formula": "NbGa2", "space_group": "Pnma", "share_of_atoms": 0.25, "formation_energy_eV_per_atom": -0.378, "structure_is_by_analogy": true}], "energy_above_that_mixture_meV_per_atom": 13}, "run_times": {"relaxation_and_ground_state": ["The learned potential PET-OMat, first guess at the structure, which DFT may not use (6 atoms): 8 s on 4 vCPUs (AMD EPYC).", "r²SCAN single point, 7 runs (spin-polarised): from 7 s (6 atoms, 98 k-points) to 16 s (6 atoms, 1,024 k-points) on 4 vCPUs (AMD EPYC), summing to 75 s.", "r²SCAN single point, 6 runs (spin-polarised): from 9 s (12 atoms, 216 k-points, light settings) to 34 s (24 atoms, 256 k-points) on 16 vCPUs (AMD EPYC), summing to 1.9 min.", "r²SCAN relaxation, 3 runs (spin-polarised): from 9 s (6 atoms, 448 k-points, 5 steps) to 35 s (24 atoms, 120 k-points, 4 steps) on 16 vCPUs (AMD EPYC), summing to 60 s.", "r²SCAN single point with band energies (24 atoms, 256 k-points, bands at 178 k-points, spin-polarised): 1.9 min on 16 vCPUs (AMD EPYC).", "Together these used 82 vCPU-minutes."]}}